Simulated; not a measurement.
{"material": "amorphous Hf₇₉Al₁₃Zr₈ oxynitride with 29% N", "family": "amorphous high-κ oxides", "design": {"base": "Hf", "second": "Zr", "second_percent": 8, "third": "Al", "third_percent": 13, "fourth": null, "fourth_percent": 0, "nitrogen": 29}, "nominal_atomic_percent": {"Al": 4.83, "Hf": 29.37, "N": 18.22, "O": 44.61, "Zr": 2.97}, "method": "One cell of this glass, which learned potentials quenched from the melt and DFT then relaxed. One cell's values scatter about the glass's. Springs kept the hot anions from pairing. So fast a quench leaves more disorder than a real glass has, and the composition may really crystallise or unmix. VASP then calculated the cells in r²SCAN+rVV10 at one k-point, without spin. A cell counts as relaxed if no force is over 0.15 eV/Å. A learned potential proposes how the ions follow a strain or a field, and directions in which it slides are pinned. That can leave one cell's modulus a fifth too high. The moduli are Voigt's averages, an upper bound. Neighbours are counted within 1.32 times the cation's usual distance to its three nearest anions, and their means are over the cations. The mean bond length averages each kind of bond's median. The formation energy is from the elements' crystals and molecules, whose runs had their own cutoff and k-meshes, with no correction. The electrons' responses are plain r²SCAN's. The spectrum is of independent electrons on a finer mesh, with the empty bands raised by HSE06's shift. Tauc's line is fitted where α is 30,000 to 200,000 per cm, and no gap is given where it ends well below the cells' lowest transitions. The index is at 633 nm, from ε∞ in a finite field, with that spectrum's dispersion.", "check_against_measurements": {"summary": "Against measurements on dense films and bulk glasses of oxides and oxynitrides, this method's mean error, and its root-mean-square error in a change, were: density 1% low and 5% (45 cases); Young's modulus 18% low and 21% (29 cases); index 1% high and 3% (34 cases); dielectric constant κ 3% low and 37% (76 cases); Tauc gap 13% low and 23% (31 cases, and 1 with no value). Over amorphous materials of all sorts, they were 1% high and 2% for 50 bond lengths, and 1% high and 13% for 53 coordination numbers. No formation energy or thermal conductivity was compared.", "properties": {"density": {"bar": "met", "least_change_taken_as_resolved": "12%"}, "Young's modulus": {"bar": "missed, with an error in a change of 21% (23% among films), against a bar of 11% and 64% for predicting no change", "least_change_taken_as_resolved": "26%"}, "refractive index": {"bar": "missed, with an error in a change of 4.1% among films, against a bar of 3.5% and 19% for predicting no change", "least_change_taken_as_resolved": "7%"}, "dielectric constant κ": {"bar": "missed, with an error in a change of 37% (45% among films), against a bar of 15% and 90% for predicting no change", "least_change_taken_as_resolved": "57%"}, "Tauc gap": {"bar": "missed, with an error in a change of 23%, against a bar of 9% and 39% for predicting no change", "least_change_taken_as_resolved": "26%"}, "mean bond length": {"bar": "missed, with an error in a change of 2.7% among films, against a bar of 2% and 22% for predicting no change", "least_change_taken_as_resolved": "4%"}, "mean coordination number": {"bar": "missed, with an error in a change of 13% (15% among films), against a bar of 10% and 69% for predicting no change", "least_change_taken_as_resolved": "17%"}}}, "atoms_in_the_cell": {"Al": 5, "Hf": 31, "N": 19, "O": 47, "Zr": 3}, "density_g_per_cm3": 8.838, "youngs_modulus_gpa": 157.953, "mean_coordination": 5.795, "mean_bond_length_angstrom": 2.093, "formation_energy_ev_per_atom": -3.035, "static_dielectric_constant": 19.705, "refractive_index": 2.284, "tauc_gap_ev": 3.519, "bulk_modulus_gpa": 138.696, "shear_modulus_gpa": 60.279, "electronic_dielectric_constant": 4.965, "hse06_gap_between_levels_at_gamma_ev": 3.623, "failures": [], "structure_from_the_learned_potential": {"cubic_cell_side_angstrom": 10.938, "positions_angstrom": {"Al": [[8.309, 8.975, 8.661], [7.431, 7.653, 2.041], [7.15, 4.786, 2.066], [2.164, 7.532, 7.542], [3.914, 7.846, 10.709]], "Hf": [[8.079, 1.333, 7.989], [2.753, 2.613, 5.63], [4.801, 1.893, 2.356], [2.711, 4.247, 2.282], [7.708, 10.684, 0.076], [6.167, 3.56, 5.104], [10.382, 5.989, 2.332], [6.074, 2.849, 10.576], [0.147, 8.796, 10.703], [10.868, 1.026, 0.297], [6.97, 6.546, 10.02], [7.194, 5.777, 6.949], [3.001, 10.478, 0.404], [10.377, 10.326, 5.756], [3.923, 9.926, 5.391], [4.964, 1.463, 7.951], [8.962, 7.486, 4.985], [4.17, 4.715, 7.665], [2.362, 7.668, 2.55], [0.333, 2.038, 7.671], [1.644, 0.857, 3.149], [5.506, 9.721, 2.5], [7.523, 0.722, 4.805], [2.385, 10.597, 8.24], [9.232, 3.415, 5.897], [8.896, 2.526, 2.322], [9.371, 9.804, 2.738], [0.872, 5.172, 5.228], [5.059, 6.699, 4.411], [10.337, 6.749, 7.92], [5.015, 8.486, 7.921]], "N": [[9.235, 1.056, 6.138], [9.063, 4.534, 1.852], [4.37, 10.437, 7.403], [9.447, 2.87, 8.199], [4.116, 3.222, 0.925], [7.395, 9.464, 1.77], [8.961, 1.885, 0.184], [6.928, 6.259, 1.026], [7.424, 3.847, 6.704], [9.861, 10.137, 0.689], [9.673, 5.612, 5.775], [4.645, 3.232, 9.143], [0.54, 3.184, 5.953], [8.167, 2.843, 4.289], [6.537, 1.227, 9.443], [0.194, 10.429, 3.86], [4.587, 2.881, 6.423], [2.914, 2.648, 3.488], [9.108, 7.555, 2.923]], "O": [[4.239, 8.918, 1.106], [5.681, 10.351, 4.432], [1.887, 1.138, 1.031], [2.725, 4.692, 5.884], [4.738, 8.077, 5.944], [0.177, 6.883, 0.707], [10.613, 5.252, 9.392], [5.88, 5.634, 8.446], [1.559, 4.134, 0.593], [0.515, 0.056, 7.403], [5.306, 5.37, 5.965], [6.584, 1.051, 6.65], [3.533, 8.625, 3.782], [6.964, 8.482, 7.645], [5.987, 7.803, 3.085], [1.042, 6.545, 6.701], [6.154, 4.982, 3.573], [0.666, 2.291, 9.737], [6.718, 3.059, 1.682], [3.485, 5.964, 3.151], [7.544, 8.742, 10.232], [7.143, 6.967, 5.278], [9.879, 8.311, 9.154], [0.86, 7.087, 3.67], [3.51, 0.814, 9.804], [3.297, 9.116, 9.604], [1.153, 10.457, 10.022], [2.238, 9.101, 6.811], [8.727, 10.657, 8.917], [9.911, 8.415, 6.577], [8.577, 9.674, 4.757], [5.316, 7.602, 9.813], [10.825, 1.789, 2.269], [5.791, 1.868, 4.054], [1.642, 9.126, 1.264], [7.444, 4.272, 10.099], [2.61, 0.54, 5.05], [8.327, 0.606, 2.901], [8.41, 6.358, 8.475], [2.466, 1.73, 7.659], [2.465, 4.551, 8.972], [1.208, 7.453, 9.073], [2.879, 6.676, 0.55], [5.822, 0.526, 1.142], [3.622, 0.131, 2.43], [3.665, 6.811, 7.926], [0.847, 4.661, 3.204]], "Zr": [[1.46, 5.702, 10.264], [2.858, 2.815, 10.196], [9.351, 3.675, 10.067]]}}, "structure_relaxed_by_dft": {"cubic_cell_side_angstrom": 10.935, "positions_angstrom": {"Al": [[8.324, 8.969, 8.643], [7.425, 7.648, 2.042], [7.143, 4.777, 2.076], [2.169, 7.535, 7.556], [3.907, 7.832, 10.715]], "Hf": [[8.065, 1.347, 7.971], [2.743, 2.621, 5.618], [4.818, 1.894, 2.348], [2.719, 4.264, 2.264], [7.713, 10.67, 0.074], [6.156, 3.545, 5.12], [10.375, 5.986, 2.338], [6.07, 2.881, 10.569], [0.156, 8.784, 10.706], [10.873, 1.022, 0.293], [6.98, 6.572, 10.015], [7.196, 5.768, 6.952], [3.016, 10.476, 0.398], [10.376, 10.322, 5.77], [3.922, 9.923, 5.398], [4.95, 1.466, 7.952], [8.942, 7.516, 4.986], [4.17, 4.722, 7.682], [2.372, 7.68, 2.556], [0.338, 2.03, 7.652], [1.661, 0.858, 3.131], [5.492, 9.713, 2.505], [7.508, 0.707, 4.798], [2.381, 10.589, 8.247], [9.243, 3.428, 5.872], [8.887, 2.511, 2.329], [9.38, 9.806, 2.73], [0.899, 5.212, 5.221], [5.063, 6.69, 4.419], [10.337, 6.756, 7.922], [5.014, 8.474, 7.928]], "N": [[9.242, 1.064, 6.138], [9.047, 4.534, 1.895], [4.379, 10.426, 7.409], [9.456, 2.869, 8.189], [4.113, 3.233, 0.926], [7.388, 9.452, 1.754], [8.972, 1.886, 0.185], [6.94, 6.248, 1.023], [7.441, 3.824, 6.715], [9.848, 10.133, 0.677], [9.674, 5.635, 5.788], [4.62, 3.236, 9.153], [0.562, 3.193, 5.94], [8.14, 2.812, 4.294], [6.533, 1.261, 9.429], [0.194, 10.427, 3.862], [4.568, 2.897, 6.44], [2.921, 2.648, 3.469], [9.107, 7.561, 2.928]], "O": [[4.216, 8.894, 1.125], [5.694, 10.331, 4.438], [1.901, 1.145, 1.017], [2.741, 4.718, 5.851], [4.73, 8.06, 5.955], [0.17, 6.878, 0.711], [10.603, 5.261, 9.395], [5.883, 5.637, 8.456], [1.554, 4.128, 0.583], [0.522, 0.042, 7.403], [5.324, 5.359, 5.981], [6.567, 1.074, 6.626], [3.546, 8.637, 3.786], [6.966, 8.469, 7.645], [5.984, 7.796, 3.085], [1.05, 6.556, 6.71], [6.133, 4.959, 3.577], [0.669, 2.283, 9.725], [6.707, 3.049, 1.687], [3.493, 5.976, 3.146], [7.551, 8.728, 10.214], [7.136, 6.949, 5.262], [9.878, 8.306, 9.17], [0.867, 7.085, 3.691], [3.507, 0.812, 9.788], [3.295, 9.112, 9.613], [1.155, 10.45, 10.027], [2.254, 9.096, 6.809], [8.703, 10.661, 8.908], [9.881, 8.429, 6.609], [8.589, 9.673, 4.752], [5.311, 7.605, 9.825], [10.824, 1.778, 2.259], [5.78, 1.852, 4.057], [1.633, 9.144, 1.284], [7.453, 4.286, 10.095], [2.619, 0.542, 5.038], [8.311, 0.592, 2.886], [8.409, 6.368, 8.47], [2.47, 1.709, 7.646], [2.429, 4.536, 8.938], [1.206, 7.46, 9.075], [2.862, 6.67, 0.56], [5.804, 0.509, 1.128], [3.626, 0.132, 2.42], [3.657, 6.801, 7.954], [0.863, 4.68, 3.184]], "Zr": [[1.46, 5.694, 10.25], [2.834, 2.815, 10.203], [9.359, 3.673, 10.037]]}}, "run_times": ["melt and quench on the learned potential PET-MAD-S 1.6 (with VASP's single points, to correct its pressure), 6 runs (97 to 105 atoms): 6,064 to 9,995 s each on 4 vCPUs (AMD EPYC).", "r²SCAN+rVV10 relaxation in VASP, 6 runs (97 to 105 atoms): 287 to 5,844 s each on 16 vCPUs (AMD EPYC, Intel Xeon).", "r²SCAN response to a field in VASP, 4 runs (102 to 105 atoms): 1,076 to 2,363 s each on 16 vCPUs (AMD EPYC, Intel Xeon).", "r²SCAN+rVV10 force constants in VASP, 4 runs (102 to 105 atoms): 569 to 1,011 s each on 16 vCPUs (AMD EPYC, Intel Xeon).", "r²SCAN+rVV10 elastic constants in VASP, 6 runs (97 to 105 atoms): 677 to 1,473 s each on 16 vCPUs (AMD EPYC, Intel Xeon).", "HSE06 levels in VASP, 4 runs (102 to 105 atoms): 155 to 333 s each on 16 vCPUs (AMD EPYC).", "r²SCAN optical spectrum in VASP, 4 runs (102 to 105 atoms): 485 to 986 s each on 16 vCPUs (AMD EPYC, Intel Xeon)."]}